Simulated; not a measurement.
{"defect": "Si in place of C (an antisite)", "place": "0.2 Å into the amorphous SiO₂ from interface 2, 4H-SiC(1-100) under SiO₂", "stack": "SiO₂ on 4H-SiC(1-100)", "series": ["Si on the C site of 4H-SiC in a stack of SiO₂ on 4H-SiC(1-100), by its depth at interface 2, 4H-SiC(1-100) under SiO₂"], "model": "The clean cell has 265 atoms and is 12.3 × 10.1 Å in the plane. It repeats 13 Å of 4H-SiC and 12 Å of amorphous SiO₂, with no vacuum. In the plane the 4H-SiC has r²SCAN's lattice constant (a = 3.078 Å). The film is one small, fully bonded network of about 2.2 g/cm³, which stands in for the glass. Interface 1 has seven Si–O, four C–Si and three C–O bonds to the film. Interface 2 has seven Si–O, five C–Si and two C–O bonds to the film. The cell is one of 48 networks that were annealed by switching bonds under a model of springs, with four H atoms on chosen sorts of site. The learned potential PET-MAD relaxed the lowest, and r²SCAN chose among eight for a low energy, a clean gap, a small field in the channel and a usual density. The cell was aged until 47 anneals and pushes with PET-MAD proposed nothing that r²SCAN put 0.01 eV lower. r²SCAN then relaxed its atoms and its period. A real interface has many local structures, and this is only one.", "method": "Plane-wave PAW DFT in our DFT code, with waves that fade out about a cutoff of 510 eV and end at 561, the one k-point (¼, ¼, ¼) and 0.01 eV of Gaussian smearing. The meta-GGA r²SCAN and the screened hybrid HSE06 each relaxed all the atoms, at a fixed lattice. The learned potential PET-MAD, which knows no charge, relaxed 54 starts near this site and proposed 15 forms. Rough neutral single points, and then the relaxed states' orbitals, suggested which charges could be stable with the Fermi level between about -1.6 and 4.7 eV on HSE06's scale below. No charge past ±4 was tried, nor past ±2 in a cell that differs from the clean one only by an O atom or an added H. r²SCAN relaxed the likeliest forms, and some that were built by rule, with the charge +4, +3, +2, +1, 0, −1 or −2. In each charge that it held, it also relaxed any new form among the lowest two that another learned potential found from those forms and 32 or more distortions. That search had two rounds, whose starts and forms are counted together, repeats included. The second had more and other distortions, and handed up to twice as many forms to r²SCAN. HSE06 relaxed the lowest of them and further starts, with the charge +2, +1, 0, −1 or −2. Each charge's lowest state was then solved again, in every functional, with a free spin and a search for lower electronic states. A charge counts only if it stays at the defect. Its periodic images are removed by this study's own solution of Komsa and Pasquarello's model, with a Gaussian charge and a fitted dipole between layers of calculated permittivity, lined up at the far atoms. As a check, HSE06 relaxed each state again in a cell of twice the area, without that search. A layer's band edges are calculated apart, in the same functional on a k-mesh, and lined up by the potential at its inner atoms. They are the bulk material's, and lack a thin layer's confinement, though a monolayer's are those of the lone sheet. A crystal's have r²SCAN's shift from spin–orbit coupling, which nothing else has, and a glass's lie in the tails of its bands. No energy has vibrations or temperature.", "known_errors": "Against 10 measured levels of dangling bonds at Si and SiC under SiO₂, HSE06 was 0.58 eV off on average (28% of the gap). That failed our check, as it did no better between like cases than predicting no change. On Si its +1/0 levels were on average 0.31 eV too low (28%), and its 0/−1 levels 0.13 eV too high (12%). On SiC those of a C adatom over a second-layer C, which may not be the measured centre, were 2.01 eV too high (62%). On the hollow site, which was tried afterwards, its +1/0 level was 0.43 eV too low (13%), and its 0/−1 level 0.92 eV too high (28%). Against 46 measured levels of main-group defects in bulk crystals, placed in the middle of such stacks' channels, HSE06 gave a value for 43, and was 0.13 eV off on average (7% of the gap). That missed our marks, but beat predicting no change between like cases. Against 24 measured levels of transition metals placed likewise, HSE06 was 0.18 eV off on average (13% of the gap). That passed our check. Against 9 measured levels in insulators, which are less surely assigned, HSE06 gave a value for 7, and was 0.54 eV off on average (8% of the insulator's calculated gap), mostly too low. That missed our marks, but beat predicting no change between like cases. Against 36 measured valence offsets at insulators, HSE06 was 0.73 eV off on average (36% of their size), mostly too low. That missed our marks, but beat predicting no change between like cases. HSE06's isotropic hyperfine couplings were a median of 22% from 9 measured ones. That missed our marks, but beat predicting no change between like cases. A 4×4 k-mesh moved r²SCAN's formation energies of seven defects by up to 0.03 eV (about 1%) in a stack on Si that is 12 Å wide, and a Si vacancy's by 0.18 eV (about 5%) in one of 11 Å. The search for forms had one round unless the method says two, and it can miss a lower one, above all in a glass. After one round, a harder search put some charge over 0.1 eV lower in r²SCAN in 18 of 70 random defects, by 0.55 eV on average (19% of those formation energies) and up to 1.3. After two, a third round did so in 8 of 50 others, by 0.47 eV on average (23% of those formation energies) and up to 1.0. A state with fewer than two unpaired electrons had our DFT code's light search for lower electronic states, and its standard one lowered none of 180 such states. In 139 defects, VASP's r²SCAN levels on the same structures differed by 0.02 eV on average (0.8% of the first layer's HSE06 gap).", "notes": ["In charge +2 the atoms ended in different forms in HSE06 and r²SCAN, so part of their difference is one of structure.", "The defect may have further levels in its own layer's wider gap, since a charge whose orbital lies in the bands of 4H-SiC can't be kept on it here.", "In charge +1 it lies 1.2 Å into the 4H-SiC from interface 2, 4H-SiC(1-100) under SiO₂.", "At a level outside the gap of 4H-SiC, one of the two charges would in time give its carrier to those bands. It stays at the defect here, since this thin cell's gap is wider or its own atoms hold it."], "conventions": "Edges, levels and orbitals count from each functional's own valence edge of 4H-SiC, where that layer comes nearest to the defect. A formation energy has the Fermi level there, and exchanges atoms with Si and graphite. A solid element has its r²SCAN structure, a dense k-mesh, and no spin unless it's Cr, Mn, Fe, Co or Ni. Atoms keep their numbers in the clean stack. The near atoms' places count from the defect's centre, with z across the layers. Each is at its periodic image nearest that, so a bond may cross the cell's edge. An IAO charge is an atom's charge in our DFT code's intrinsic atomic orbitals. A distortion includes any shift of whole layers against each other, which so small a cell can exaggerate.", "the_site_in_the_clean_stack_in_HSE06": {"atoms": [{"atom": "C6", "bonds_angstrom": ["O 1.470", "Si 1.890", "Si 1.910", "Si 1.943"], "bond_angles_degrees": [102.4, 105.5, 106.3, 107.5, 114.9, 120.6], "iao_charge": -0.58}]}, "band_edges_eV": {"HSE06": {"4H-SiC": {"valence": 0.0, "conduction": 3.13}, "amorphous SiO₂": {"valence": -2.49, "conduction": 4.98}}, "HISS": {"4H-SiC": {"valence": 0.0, "conduction": 3.67}, "amorphous SiO₂": {"valence": -2.81, "conduction": 5.74}}, "TASK": {"4H-SiC": {"valence": 0.0, "conduction": 2.96}, "amorphous SiO₂": {"valence": -2.29, "conduction": 6.2}}, "r²SCAN": {"4H-SiC": {"valence": 0.0, "conduction": 2.6}, "amorphous SiO₂": {"valence": -2.07, "conduction": 4.29}}, "G₀W₀ from HSE06, in the bulk crystal, on HSE06's scale, with no like correction to the defect's levels": {"known_error": "G₀W₀'s edges aren't shown to be better than the hybrids'. It has no vertex terms or vibrations, its gap of Si is 1.41 eV, or 26% over the 1.12 measured at room temperature, and a start from r²SCAN made seven crystals' gaps 6 to 15% narrower.", "4H-SiC": {"valence": -0.68, "conduction": 3.01}}}, "lowest held charges as the Fermi level rises through the gap of 4H-SiC": {"HSE06": ["+2", "+1", "0"], "HISS": ["+2", "+1", "0"], "TASK": ["+1", "0"], "r²SCAN": ["+1", "0"]}, "charge_transition_levels": [{"charges": "+2/+1", "eV": {"HSE06": 0.11, "HISS": 0.32, "TASK": -0.43, "r²SCAN": -0.25}, "against 4H-SiC": {"in the gap": ["HSE06", "HISS"], "under the valence edge": ["TASK", "r²SCAN"]}, "in_HSE06": {"both_charges_can_be_the_lowest": true, "mass_weighted_distortion_angstrom_root_u": 6.1, "note": "The two charges differ in their bonds, so the distortion and any relaxation energy include that rebonding, which may have a barrier.", "from the edges of 4H-SiC, eV": {"over_valence": 0.11, "under_conduction": 3.02}, "from the edges of amorphous SiO₂, eV": {"over_valence": 2.61, "under_conduction": 4.87}, "at the fixed atoms of charge +2": {"vertical_level_eV": 1.46, "relaxation_energy_eV": 1.35}, "eV in a cell of twice the area": 0.11}}, {"charges": "+1/0", "eV": {"HSE06": 0.59, "HISS": 0.76, "TASK": 0.37, "r²SCAN": 0.33}, "against 4H-SiC": {"in the gap": ["HSE06", "HISS", "TASK", "r²SCAN"]}, "in_HSE06": {"both_charges_can_be_the_lowest": true, "mass_weighted_distortion_angstrom_root_u": 1.2, "from the edges of 4H-SiC, eV": {"over_valence": 0.59, "under_conduction": 2.55}, "from the edges of amorphous SiO₂, eV": {"over_valence": 3.08, "under_conduction": 4.39}, "at the fixed atoms of charge +1": {"vertical_level_eV": 1.14, "relaxation_energy_eV": 0.56}, "at the fixed atoms of charge 0": {"vertical_level_eV": 0.09, "relaxation_energy_eV": 0.5}, "eV in a cell of twice the area": 0.58}}, {"charges": "0/−1", "eV": {"HSE06": 3.51, "HISS": 4.07, "TASK": 3.32, "r²SCAN": 3.01}, "against 4H-SiC": {"over the conduction edge": ["HSE06", "HISS", "TASK", "r²SCAN"]}, "in_HSE06": {"both_charges_can_be_the_lowest": true, "mass_weighted_distortion_angstrom_root_u": 2.8, "from the edges of 4H-SiC, eV": {"over_valence": 3.51, "under_conduction": -0.38}, "from the edges of amorphous SiO₂, eV": {"over_valence": 6.01, "under_conduction": 1.46}, "at the fixed atoms of charge −1": {"vertical_level_eV": 2.81, "relaxation_energy_eV": 0.71}, "eV in a cell of twice the area": 3.58}}, {"charges": "−1/−2", "eV": {"HSE06": 3.87, "HISS": 4.52, "TASK": 3.66, "r²SCAN": 3.43}, "against 4H-SiC": {"over the conduction edge": ["HSE06", "HISS", "TASK", "r²SCAN"]}, "in_HSE06": {"both_charges_can_be_the_lowest": true, "mass_weighted_distortion_angstrom_root_u": 2.7, "from the edges of 4H-SiC, eV": {"over_valence": 3.87, "under_conduction": -0.73}, "from the edges of amorphous SiO₂, eV": {"over_valence": 6.36, "under_conduction": 1.11}, "at the fixed atoms of charge −2": {"vertical_level_eV": 3.16, "relaxation_energy_eV": 0.71}, "eV in a cell of twice the area": 3.93}}], "U = E(q+1) + E(q−1) − 2E(q), in eV, by q": {"+1": {"HSE06": 0.47, "HISS": 0.44, "TASK": 0.8, "r²SCAN": 0.58}, "0": {"HSE06": 2.93, "HISS": 3.31, "TASK": 2.95, "r²SCAN": 2.69}, "−1": {"HSE06": 0.35, "HISS": 0.45, "TASK": 0.34, "r²SCAN": 0.42}}, "charge_states": [{"charge": "+2", "formation_energy_eV": {"HSE06": -0.51, "HISS": -0.96, "r²SCAN": 0.11}, "in_HSE06": {"net_spin_moment_mu_B": 0, "atoms": [{"atom": "Si266", "bonds_angstrom": {"O234": 1.613, "O258": 1.841, "Si4": 2.321, "Si18": 2.396}, "bond_angles_degrees": [94.0, 96.9, 101.3, 110.8, 120.0, 135.7], "iao_charge": 0.8}], "new_bonds_angstrom": {"Si4–Si266": 2.32, "Si18–Si266": 2.4, "O234–Si266": 1.61, "O258–Si266": 1.84}, "largest_move_of_a_host_atom_angstrom": {"within 5 Å": 0.71, "beyond": 0.57}, "localised_orbitals": [{"eV": 1.17, "spin": "both", "filling": 0.0, "share_on_the_near_atoms": 0.61, "largest_shares": {"Si23": 0.27, "Si266": 0.15, "C8": 0.06, "Si18": 0.05}}], "included_correction_for_periodic_images_eV": 0.52, "near_atoms_angstrom": {"Si266": [-0.49, -0.07, -0.55], "O234": [0.77, 0.43, -1.42], "Si4": [-0.18, -2.25, 0.18], "Si18": [-1.68, 0.71, 1.38], "Si23": [1.63, 0.7, 1.45], "O258": [-1.71, 0.28, -1.89], "Si168": [2.12, -0.23, -2.06], "C8": [2.96, -0.18, 0.49], "O248": [-0.01, 2.99, -0.98], "C24": [1.42, 2.51, 1.38], "C5": [-3.16, 0.01, 0.43], "C22": [1.36, -2.63, 1.28], "O213": [-0.16, -2.98, -1.29], "O252": [3.2, 0.07, -0.87], "C20": [-1.63, 2.55, 1.41], "C16": [-1.69, -2.64, 1.22], "C39": [-1.6, -0.06, 3.07]}}, "change of HSE06's formation energy in a cell of twice the area, eV": 0.03, "higher_forms_without_the_electronic_search": {"HSE06": [{"eV_higher": 0.18, "net_spin_moment_mu_B": 0, "new_bonds_angstrom": {"Si4–Si18": 2.25, "C5–Si266": 1.88, "Si18–Si23": 2.38, "Si18–O234": 1.6, "Si18–Si266": 2.44, "C20–Si266": 1.83, "C39–Si266": 1.85}, "broken_bonds_angstrom": {"C5–Si18": 3.18, "Si18–C20": 3.44, "Si18–C39": 3.55}}], "r²SCAN": [{"eV_higher": 0.08, "net_spin_moment_mu_B": 0, "new_bonds_angstrom": {"Si4–Si266": 2.32, "Si18–Si266": 2.41, "O234–Si266": 1.62, "O258–Si266": 1.86}}, {"eV_higher": 0.19, "net_spin_moment_mu_B": 0, "new_bonds_angstrom": {"Si4–Si266": 2.27, "C8–Si168": 1.91, "C8–Si266": 2.16, "Si11–O252": 1.78, "Si18–Si266": 2.61, "Si23–O252": 1.76, "Si23–Si266": 2.29, "O234–Si266": 1.64}, "broken_bonds_angstrom": {"C8–Si11": 3.07, "C8–Si23": 2.35, "Si168–O252": 3.0}}, {"eV_higher": 0.81, "net_spin_moment_mu_B": 0, "new_bonds_angstrom": {"Si18–Si266": 2.34, "Si23–Si266": 2.28, "O234–Si266": 1.61, "O248–Si266": 1.89}}]}}, {"charge": "+1", "formation_energy_eV": {"HSE06": -0.4, "HISS": -0.64, "r²SCAN": -0.14}, "in_HSE06": {"net_spin_moment_mu_B": 1, "atoms": [{"atom": "Si266", "bonds_angstrom": {"C20": 1.843, "C39": 1.876, "C5": 1.878, "Si18": 2.338}, "bond_angles_degrees": [97.9, 106.9, 111.1, 111.7, 112.8, 115.5], "iao_charge": 0.85}, {"atom": "C5", "bonds_angstrom": {"Si266": 1.878, "Si182": 1.907, "Si17": 1.917, "Si3": 1.925}, "bond_angles_degrees": [104.1, 105.1, 106.0, 107.6, 112.2, 120.6], "iao_charge": -1.09, "iao_charge_in_the_clean_stack": -1.11}, {"atom": "Si18", "bonds_angstrom": {"O234": 1.625, "Si4": 2.244, "Si23": 2.308, "Si266": 2.338}, "bond_angles_degrees": [91.5, 101.9, 103.6, 105.2, 113.0, 136.1], "iao_charge": 0.49, "iao_charge_in_the_clean_stack": 1.03}, {"atom": "C20", "bonds_angstrom": {"Si266": 1.843, "Si196": 1.862, "Si29": 1.869, "Si26": 1.885}, "bond_angles_degrees": [105.8, 105.9, 110.9, 110.9, 111.6, 111.9], "iao_charge": -1.13, "iao_charge_in_the_clean_stack": -1.12}, {"atom": "C39", "bonds_angstrom": {"Si266": 1.876, "Si50": 1.903, "Si37": 1.909, "Si49": 1.925}, "bond_angles_degrees": [104.7, 107.2, 108.9, 109.8, 112.3, 113.5], "iao_charge": -1.03, "iao_charge_in_the_clean_stack": -1.05}], "new_bonds_angstrom": {"Si4–Si18": 2.24, "C5–Si266": 1.88, "Si18–Si23": 2.31, "Si18–O234": 1.63, "Si18–Si266": 2.34, "C20–Si266": 1.84, "C39–Si266": 1.88}, "broken_bonds_angstrom": {"C5–Si18": 3.19, "Si18–C20": 3.37, "Si18–C39": 3.48}, "largest_move_of_a_host_atom_angstrom": {"within 5 Å": 2.11, "beyond": 0.61}, "hirshfeld_spins": {"Si18": 0.22, "Si23": 0.14, "C8": 0.13, "Si266": 0.08}, "hyperfine_couplings_MHz": [{"atom": "Si18", "isotope": "Si-29", "isotropic": -11.2, "principal_values": [-90.5, 27.2, 29.9]}, {"atom": "C8", "isotope": "C-13", "isotropic": 20.9, "principal_values": [2.9, 3.6, 56.3]}, {"atom": "Si23", "isotope": "Si-29", "isotropic": 5.8, "principal_values": [-46.0, 29.9, 33.5]}, {"atom": "C5", "isotope": "C-13", "isotropic": 29.3, "principal_values": [21.5, 21.6, 44.7]}], "localised_orbitals": [{"eV": -0.28, "spin": "up", "filling": 1.0, "share_on_the_near_atoms": 0.41, "largest_shares": {"Si18": 0.15, "C8": 0.1, "Si23": 0.07, "C5": 0.06}}, {"eV": 0.83, "spin": "down", "filling": 0.0, "share_on_the_near_atoms": 0.56, "largest_shares": {"Si18": 0.21, "Si23": 0.14, "C8": 0.12, "Si266": 0.08}}], "included_correction_for_periodic_images_eV": 0.11, "near_atoms_angstrom": {"Si18": [0.0, -0.05, -0.02], "O234": [0.61, 0.37, -1.47], "Si23": [1.6, 0.69, 1.47], "Si4": [-0.1, -2.27, 0.27], "Si266": [-1.72, 0.7, 1.36], "Si168": [2.02, -0.21, -2.06], "C8": [3.01, -0.18, 0.51], "O213": [-0.2, -2.84, -1.26], "O258": [-2.06, 0.36, -2.32], "O248": [0.02, 2.98, -0.94], "C5": [-3.16, 0.01, 0.37], "O252": [3.1, 0.09, -0.87], "C24": [1.48, 2.53, 1.43], "C22": [1.42, -2.68, 1.35], "C20": [-1.61, 2.54, 1.42], "C16": [-1.66, -2.64, 1.24], "C39": [-1.59, -0.06, 3.07], "Si182": [-3.13, 0.97, -1.28], "Si196": [-1.47, 3.25, -0.29], "Si3": [-3.21, -1.91, 0.39], "Si29": [-0.08, 3.11, 2.33], "Si37": [-1.61, -1.97, 3.06], "Si50": [-0.07, 0.56, 4.02], "Si17": [-4.72, 0.59, 1.34], "Si26": [-3.18, 3.13, 2.27], "Si49": [-3.15, 0.58, 4.01]}}, "change of HSE06's formation energy in a cell of twice the area, eV": 0.03, "higher_forms_without_the_electronic_search": {"r²SCAN": [{"eV_higher": 0.41, "net_spin_moment_mu_B": 1, "new_bonds_angstrom": {"Si4–Si266": 2.24, "Si7–O252": 1.78, "Si18–Si266": 2.27, "Si23–Si266": 2.23, "O234–Si266": 1.67}, "broken_bonds_angstrom": {"Si7–C8": 2.59}}]}}, {"charge": "0", "formation_energy_eV": {"HSE06": 0.19, "HISS": 0.12, "r²SCAN": 0.19}, "in_HSE06": {"net_spin_moment_mu_B": 0, "atoms": [{"atom": "Si266", "bonds_angstrom": {"O234": 1.655, "Si23": 2.232, "Si4": 2.242, "Si18": 2.263}, "bond_angles_degrees": [95.3, 101.1, 103.6, 107.8, 109.9, 134.9], "iao_charge": 0.36}], "new_bonds_angstrom": {"Si4–Si266": 2.24, "Si18–Si266": 2.26, "Si23–Si266": 2.23, "O234–Si266": 1.66}, "largest_move_of_a_host_atom_angstrom": {"within 5 Å": 0.58, "beyond": 0.47}, "localised_orbitals": [{"eV": 0.4, "spin": "both", "filling": 1.0, "share_on_the_near_atoms": 0.73, "largest_shares": {"Si266": 0.19, "Si23": 0.12, "C8": 0.12, "Si18": 0.07}}], "included_correction_for_periodic_images_eV": 0.0, "near_atoms_angstrom": {"Si266": [0.0, 0.0, 0.0], "O234": [0.52, 0.35, -1.53], "Si23": [1.59, 0.65, 1.42], "Si4": [-0.09, -2.22, 0.29], "Si18": [-1.73, 0.68, 1.3], "Si168": [1.97, -0.19, -2.03], "O213": [-0.2, -2.81, -1.25], "C8": [3.06, -0.15, 0.56], "O248": [0.03, 2.99, -0.93], "O258": [-2.12, 0.35, -2.34], "O252": [3.06, 0.1, -0.85], "C5": [-3.21, 0.02, 0.37], "C24": [1.5, 2.53, 1.44], "C22": [1.43, -2.67, 1.35], "C20": [-1.61, 2.54, 1.42], "C16": [-1.66, -2.64, 1.24], "C39": [-1.6, -0.06, 3.05]}}, "change of HSE06's formation energy in a cell of twice the area, eV": 0.02, "higher_forms_without_the_electronic_search": {"r²SCAN": [{"eV_higher": 2.22, "net_spin_moment_mu_B": 0, "new_bonds_angstrom": {"Si4–Si266": 2.26, "C8–C40": 1.67, "Si18–Si266": 2.26, "Si23–O252": 1.69, "Si23–Si266": 2.2, "O234–Si266": 1.69}, "broken_bonds_angstrom": {"C8–O252": 2.6, "Si23–C40": 2.71}}]}}, {"charge": "−1", "formation_energy_eV": {"HSE06": 3.7, "HISS": 4.19, "r²SCAN": 3.2}, "in_HSE06": {"net_spin_moment_mu_B": 1, "atoms": [{"atom": "Si266", "bonds_angstrom": {"O234": 1.698, "Si23": 2.242, "Si18": 2.25, "Si4": 2.262}, "bond_angles_degrees": [89.0, 94.1, 96.5, 109.2, 110.6, 146.8], "iao_charge": 0.2}], "new_bonds_angstrom": {"Si4–Si266": 2.26, "Si18–Si266": 2.25, "Si23–Si266": 2.24, "O234–Si266": 1.7}, "largest_move_of_a_host_atom_angstrom": {"within 5 Å": 0.81, "beyond": 0.64}, "hirshfeld_spins": {"Si266": 0.26, "Si18": 0.15, "O234": 0.07, "Si23": 0.06}, "hyperfine_couplings_MHz": [{"atom": "Si266", "isotope": "Si-29", "isotropic": -489.8, "principal_values": [-512.8, -483.9, -472.7]}, {"atom": "Si18", "isotope": "Si-29", "isotropic": -154.2, "principal_values": [-179.5, -145.4, -137.9]}, {"atom": "O234", "isotope": "O-17", "isotropic": -122.3, "principal_values": [-142.4, -112.5, -111.8]}, {"atom": "C39", "isotope": "C-13", "isotropic": 61.8, "principal_values": [57.7, 57.9, 69.9]}], "localised_orbitals": [{"eV": 0.69, "spin": "down", "filling": 1.0, "share_on_the_near_atoms": 0.75, "largest_shares": {"Si266": 0.21, "Si4": 0.16, "O213": 0.06, "Si23": 0.06}}, {"eV": 1.04, "spin": "up", "filling": 1.0, "share_on_the_near_atoms": 0.76, "largest_shares": {"Si266": 0.22, "Si23": 0.12, "C8": 0.11, "Si18": 0.08}}, {"eV": 1.2, "spin": "down", "filling": 1.0, "share_on_the_near_atoms": 0.77, "largest_shares": {"Si266": 0.22, "Si23": 0.13, "C8": 0.1, "Si18": 0.1}}, {"eV": 3.11, "spin": "up", "filling": 1.0, "share_on_the_near_atoms": 0.7, "largest_shares": {"Si266": 0.25, "Si18": 0.15, "O234": 0.07, "C39": 0.07}}], "included_correction_for_periodic_images_eV": 0.12, "near_atoms_angstrom": {"Si266": [-0.05, 0.11, -0.18], "O234": [0.55, 0.33, -1.75], "Si23": [1.51, 0.64, 1.35], "Si4": [-0.11, -2.11, 0.28], "Si18": [-1.64, 0.63, 1.32], "Si168": [2.02, -0.25, -2.09], "O213": [-0.19, -2.82, -1.23], "C8": [3.04, -0.15, 0.55], "O248": [0.04, 3.02, -0.96], "O252": [3.06, 0.07, -0.88], "C5": [-3.19, 0.01, 0.41], "O258": [-2.15, 0.34, -2.4], "C24": [1.49, 2.54, 1.44], "C22": [1.41, -2.64, 1.34], "C20": [-1.6, 2.52, 1.43], "C16": [-1.67, -2.62, 1.24], "C39": [-1.64, -0.05, 3.13]}}, "change of HSE06's formation energy in a cell of twice the area, eV": 0.08}, {"charge": "−2", "formation_energy_eV": {"HSE06": 7.57, "HISS": 8.71, "r²SCAN": 6.63}, "in_HSE06": {"net_spin_moment_mu_B": 0, "atoms": [{"atom": "Si266", "bonds_angstrom": {"O234": 1.745, "Si23": 2.252, "Si18": 2.28, "Si4": 2.302}, "bond_angles_degrees": [80.1, 85.2, 88.4, 109.7, 116.9, 156.8], "iao_charge": 0.08}], "new_bonds_angstrom": {"Si4–Si266": 2.3, "Si18–Si266": 2.28, "Si23–Si266": 2.25, "O234–Si266": 1.75}, "largest_move_of_a_host_atom_angstrom": {"within 5 Å": 1.06, "beyond": 0.77}, "localised_orbitals": [{"eV": 1.38, "spin": "both", "filling": 1.0, "share_on_the_near_atoms": 0.75, "largest_shares": {"Si266": 0.21, "Si4": 0.17, "Si23": 0.08, "O213": 0.07}}, {"eV": 1.9, "spin": "both", "filling": 1.0, "share_on_the_near_atoms": 0.79, "largest_shares": {"Si266": 0.25, "Si23": 0.12, "Si18": 0.1, "C8": 0.09}}, {"eV": 3.42, "spin": "both", "filling": 1.0, "share_on_the_near_atoms": 0.71, "largest_shares": {"Si266": 0.23, "Si18": 0.16, "Si23": 0.07, "O234": 0.07}}], "included_correction_for_periodic_images_eV": 0.47, "near_atoms_angstrom": {"Si266": [-0.08, 0.22, -0.38], "Si23": [1.38, 0.62, 1.29], "Si4": [-0.13, -1.98, 0.28], "O234": [0.54, 0.33, -2.01], "Si18": [-1.53, 0.57, 1.34], "Si168": [2.02, -0.29, -2.15], "C8": [2.99, -0.14, 0.53], "O213": [-0.22, -2.79, -1.21], "O252": [3.0, 0.07, -0.9], "C5": [-3.15, 0.0, 0.44], "O248": [0.05, 3.09, -1.0], "C22": [1.39, -2.62, 1.34], "C24": [1.47, 2.53, 1.43], "C20": [-1.6, 2.5, 1.44], "O258": [-2.18, 0.34, -2.46], "C16": [-1.67, -2.61, 1.24], "C39": [-1.67, -0.06, 3.18]}}, "change of HSE06's formation energy in a cell of twice the area, eV": 0.15, "higher_forms_without_the_electronic_search": {"r²SCAN": [{"eV_higher": 0.36, "net_spin_moment_mu_B": 0, "new_bonds_angstrom": {"Si4–Si266": 2.26, "Si7–O234": 1.67, "Si9–H164": 1.67, "Si18–Si266": 2.26, "Si23–Si266": 2.27}}, {"eV_higher": 1.02, "net_spin_moment_mu_B": 0, "new_bonds_angstrom": {"Si4–Si266": 2.27, "Si18–Si266": 2.33, "Si23–Si266": 2.29, "Si168–Si266": 2.4, "Si182–O234": 1.75, "O234–Si266": 1.66}, "broken_bonds_angstrom": {"Si168–O234": 3.07}}]}}], "to_add_to_HSE06's_formation_energies_eV": {"with C from 4H-SiC that is in equilibrium with the element Si": -0.55, "with Si from amorphous SiO₂ that is in equilibrium with the element O": 8.58}, "charges_tried_and_not_held": {"r²SCAN": {"+4": "a hole lay in the stack's own filled states, wholly or in part", "+3": "a hole lay in the stack's own filled states, wholly or in part"}}, "agreement_of_the_functionals": {"formation_energies_of_one_sign": "4 of 5"}, "run_times": ["r²SCAN relaxation in our DFT code (265 atoms): 40 s on 16 vCPUs (AMD EPYC).", "search of the defect's forms with the learned potential PET-MAD, 2 runs (265 atoms): 199 to 353 s each on 16 vCPUs (Intel Xeon).", "r²SCAN single point with a search for lower states in our DFT code (265 atoms): 95 s on 16 vCPUs (AMD EPYC).", "r²SCAN rough single points on the proposed forms in our DFT code, 3 runs (265 atoms): 66 to 110 s each on 16 vCPUs (AMD EPYC 9755, Intel Xeon).", "r²SCAN relaxation in our DFT code, 36 runs (265 atoms): 10 to 19 s each on one H100.", "relaxations with a learned potential, and not DFT, 10 runs (265 atoms): 6 to 15 s each on one shared H100.", "r²SCAN single point with a search for lower states in our DFT code, 5 runs (265 atoms): 11 to 25 s each on one H100.", "HSE06 relaxation in our DFT code (265 atoms): 244 s on 16 vCPUs (AMD EPYC).", "HSE06 single point with a search for lower states in our DFT code (265 atoms): 29 s on one H200.", "HSE06 relaxation in our DFT code, 15 runs (265 to 530 atoms): 13 to 63 s each on one H100.", "HSE06 single point with a search for lower states in our DFT code, 11 runs (265 atoms): 28 to 63 s each on one H100.", "HISS single point with a search for lower states in our DFT code, 6 runs (265 atoms): 42 to 60 s each on one H100.", "TASK single point with a search for lower states in our DFT code, 5 runs (265 atoms): 10 to 14 s each on one H100.", "TASK single point with a search for lower states in our DFT code (265 atoms): 78 s on 16 vCPUs (AMD EPYC)."]}